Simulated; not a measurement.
{"formula": "WRh4Zn3", "space_group": "P4/mmm", "property": "electric field gradients and quadrupole couplings", "method": {"name": "r²SCAN", "program": "dft", "known_error": "In our tests on 74 crystals, 83 quadrupole couplings of various elements lay typically 10% from the measured ones, and within 25% four times in five, though small ones can be far off."}, "notes": ["The gradients are for atoms at rest. Vzz is the tensor's principal value of largest size. A coupling is the size of eQVzz/h, for the isotope's tabulated quadrupole moment Q (Stone, IAEA, INDC(NDS)-0833, 2021). A site's number counts its element's sites in the structure's order.", "Spin–orbit coupling is left out, which can move the gradients at and beside W. In our tests it moved some heavy elements' by next to nothing, and Bi's in Bi₂Se₃ by over half.", "We haven't compared a gradient at W with measurement, so the known error doesn't cover it."], "caution": "Some of these results are doubtful; see the notes after them.", "values": {"sites": {"W": {"Vzz_1e21_V_per_m2": 2.32, "asymmetry": 0.0}, "Rh": {"Vzz_1e21_V_per_m2": -4.35, "asymmetry": 0.97}, "Zn1": {"Vzz_1e21_V_per_m2": -0.29, "asymmetry": 0.0, "Vzz_axis": "along c", "isotope": "67Zn", "quadrupole_coupling_size_MHz": 0.842, "highest_NQR_line_MHz": 0.252}, "Zn2": {"Vzz_1e21_V_per_m2": 0.45, "asymmetry": 0.0, "Vzz_axis": "along c", "isotope": "67Zn", "quadrupole_coupling_size_MHz": 1.33, "highest_NQR_line_MHz": 0.4}, "Zn3": {"Vzz_1e21_V_per_m2": -0.69, "asymmetry": 0.0, "Vzz_axis": "along c", "isotope": "67Zn", "quadrupole_coupling_size_MHz": 2.03, "highest_NQR_line_MHz": 0.61}}}, "structure": {"cell": {"a": 4.22, "c": 6.16}, "sites": [["W", "1a", 0, 0, 0], ["Rh", "4i", 0, 0.5, 0.2494], ["Zn", "1b", 0, 0, 0.5], ["Zn", "1c", 0.5, 0.5, 0], ["Zn", "1d", 0.5, 0.5, 0.5]], "relaxed_in": "r²SCAN", "starting_structure": "a calculated one from the Alexandria database"}, "ground_state": {"method": "r²SCAN", "program": "dft", "energy_above_hull_meV_per_atom": 14, "magnetic_order": "none"}, "notes_on_the_results": {"notes": ["At W and Rh, a coarser mesh of k-points may change the gradient by up to a quarter, or by 0.04 × 10²¹ V/m² where it is small.", "Where the asymmetry is near 1, Vzz's sign and axis say little."]}, "run_times": {"this_property": ["r²SCAN single point with electric field gradients (8 atoms, 3,528 k-points): 18 s on 16 vCPUs (AMD EPYC).", "r²SCAN single point with electric field gradients (8 atoms, 1,694 k-points): 25 s on 4 vCPUs (AMD EPYC).", "Together these used 6.5 vCPU-minutes."]}}